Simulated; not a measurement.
{"formula": "Sc3ZrRh", "space_group": "C2/m", "property": "Bader charges", "method": {"name": "r²SCAN, with Bader's analysis of the density", "program": "our DFT code", "known_error": "In our tests on over 100 crystals, our DFT code's and VASP's mean charges of an element differed by 0.01 e in the median, and by about 0.3 e at most, in perchlorates, where our DFT code's match a calculation with all the electrons."}, "notes": ["Sites are numbered by element in the order of the structure's list, and are given only where an element's atoms differ by 0.05 e or more.", "A Bader charge is not an oxidation state: in a salt it's usually smaller, and in an alloy it also counts how the atoms share the space.", "Our own script averages the atoms' charges, and gives any maximum of the density on a bond between two like atoms of a non-metal or metalloid to those atoms.", "Electrons between the atoms, as in an electride, count as an atom's unless the density has a maximum there."], "caution": "The crystal's structure or ground state is in some doubt; see the notes after the results.", "structure": {"cell": {"a": 17.272, "b": 3.325, "c": 7.521, "beta": 102.67}, "sites": [["Sc", "4i", 0.0039, 0, 0.205], ["Sc", "4i", 0.1814, 0, 0.8818], ["Sc", "4i", 0.1952, 0, 0.3175], ["Zr", "4i", 0.4086, 0, 0.4514], ["Rh", "4i", 0.3984, 0, 0.9425]], "relaxed_in": "r²SCAN", "starting_structure": "a calculated one from the Alexandria database"}, "values": {"mean_charges_e": {"Sc": 1.16, "Zr": -0.94, "Rh": -2.44}, "charges_of_unlike_sites_e": {"Sc1": 1.34, "Sc2": 1.02, "Sc3": 1.11}, "mean_basin_volumes_Å3": {"Sc": 14.2, "Zr": 32.2, "Rh": 30.0}, "electrons_outside_the_atoms_per_formula_unit": 0.08}, "ground_state": {"method": "r²SCAN", "program": "our DFT code", "energy_above_hull_meV_per_atom": 67, "magnetic_order": "ferromagnetic", "kind_of_order_is_decided_in_this_method": false}, "notes_on_the_results": {"notes": ["The density has maxima away from the nuclei, whose 0.08 electrons per formula unit belong to no atom.", "The remaining notes are on the crystal's structure and ground state.", "The magnetic order is undecided, since the lowest states are too close to rank with confidence. DFT often gives a metal weak moments that the real one lacks, so this one's may not be real."]}, "run_times": {"this_property": ["Our DFT code, r²SCAN single point with Bader charges (10 atoms, 450 k-points, spin-polarised): 41 s on 16 vCPUs (AMD EPYC)."]}}